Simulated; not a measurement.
{"formula": "Mo5Si3", "space_group": "I4/mcm", "property": "dilute substitutional solute", "of": {"solute": "Ta"}, "method": {"name": "r²SCAN supercell, relaxed in a fixed cell and corrected for its strain", "program": "dft", "known_error": "In pure non-magnetic metals, plain r²SCAN missed 22 measured heats of solution by 0.13 eV on average and up to 0.5, 32 changes of volume by 0.6 Å³ and up to 3.8, with transition metals' the worst, and 18 bindings with a vacancy by 0.07 eV and up to 0.2, and all three heats at saturation were 0.3 to 0.7 eV too high; no compound was checked."}, "notes": ["One atom of Ta took the place of one of Mo or Si in a supercell of 48 atoms that repeats every 9.6 Å, and the atoms were relaxed in the fixed cell. Each of four unlike sites was calculated.", "No site between the atoms was calculated. Each relaxation kept its starting symmetry, so a lower form with less would have been missed. Zero-point motion and the entropy of vibrations are left out.", "An element's sites are numbered in the order in which the structure lists them."], "values": {"replaces": "Mo", "site": ["Mo", "16k", 0.0768, 0.2239, 0], "heat_of_solution_from_its_element_eV": -0.81, "chemical_potential_of_the_replaced_atom_for_that_heat_from_its_element_eV": -0.31, "heat_of_solution_at_saturation_eV": 0.04, "change_of_volume_Å3_per_solute_atom": 2.4}, "structure": {"cell": {"a": 9.64, "c": 4.895}, "sites": [["Mo", "4b", 0, 0.5, 0.25], ["Mo", "16k", 0.0768, 0.2239, 0], ["Si", "4a", 0, 0, 0.25], ["Si", "8h", 0.1672, 0.6672, 0]], "relaxed_in": "r²SCAN", "starting_structure": "a measured one from the Crystallography Open Database"}, "ground_state": {"method": "r²SCAN", "program": "dft", "energy_above_hull_meV_per_atom": 0, "magnetic_order": "none"}, "notes_on_the_results": {"notes": ["Its heat of solution on Mo2 is −0.81 eV, counted from bcc Ta (space group Im-3m), so dissolving it gives off heat. That is for the growth of the host that favours the solute most, with a chemical potential, counted from the element at 0 K, of −0.31 eV for Mo, in equilibrium with solid MoSi₂ from the Materials Project. It would be −0.53 eV on Mo1, 1.22 eV on Si2 and 2.45 eV on Si1, in the growth that favours each. So those differences aren't site preferences. In a growth in which the host is poorest in Mo, the Ta prefers the site of Mo2 to that of Si2 by 2.23 eV. In a growth in which the host is poorest in Si, the Ta prefers the site of Mo2 to that of Si2 by 1.91 eV. At saturation the heat on Mo2 is 0.04 eV, with chemical potentials, counted from the elements at 0 K, of −0.85 eV for Ta and −0.31 eV for Mo, in equilibrium with solid MoSi₂ from the Materials Project and solid TaMoSi from OQMD. That heat depends on how stable solid TaMoSi really is, for which only a predicted structure was used. The higher that is, the less dissolves.", "Relaxing moves the nearest atoms: 6 Si by 0.03 Å outwards on average; 5 Mo by under 0.01 Å on average. By the cell's stress and the host's bulk modulus, each atom of Ta would swell the crystal by 2.4 Å³, or 17% of a mean atom's volume. The Ta has next to no moment."]}, "run_times": {"this_property": ["Choice of a supercell: 2 s on 16 vCPUs (AMD EPYC).", "r²SCAN single point, 11 runs: from 27 s (48 atoms, 3×3×3 k-mesh, spin-polarised) to 2.8 min (48 atoms, 200 k-points) on 16 vCPUs (AMD EPYC), summing to 12 min.", "r²SCAN relaxation in a fixed cell, 8 runs (48 atoms, 3×3×3 k-mesh): from 23 s to 53 s (both of those: 5 steps) on 16 vCPUs (AMD EPYC), summing to 4.7 min.", "Together these used 4.4 vCPU-hours.", "Its runs, timed or not, include those on the perfect crystal, but not any shared ones behind its elements' energies and its competing phases."]}}